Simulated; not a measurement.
{"formula": "Zn2P2S6", "space_group": "C2/m", "property": "spin–orbit splittings at the band edges", "method": {"name": "r²SCAN with spin–orbit coupling", "program": "dft", "known_error": "In our tests on 11 semiconductors with no atom heavier than tellurium, r²SCAN's split-off energies were typically 5% under the measured ones (in Carrier and Wei, arXiv:cond-mat/0403409), while its gaps are usually too narrow, and its spin splittings have had only one test against measurement (Sakano et al., arXiv:1205.3005)."}, "notes": ["The bands, and so the gap, were made self-consistent with spin–orbit coupling, with no atom moved.", "The crystal has an inversion, which with time reversal keeps every level twofold, so no band's spins are split.", "Coordinates of k are in the reciprocal axes of the conventional cell.", "The remaining notes are on the crystal's structure and ground state.", "The gap in r²SCAN+rVV10 is typically 20 to 30% too narrow, by our tests."], "values": {"r²SCAN_gap_without_the_coupling_eV": 2.53, "r²SCAN_gap_with_the_coupling_eV": 2.53, "valence_top_at": "near k = (0.33, 1, −0.39)", "conduction_bottom_at": "Γ", "valence_spin_splitting_meV": 0, "valence_spin_splitting_coefficient_α_eV_Å": 0, "conduction_spin_splitting_meV": 0, "conduction_spin_splitting_coefficient_α_eV_Å": 0}, "measured": ["Measured: optical gap 3.4 eV.", "Measured: optical gap 3.3 eV (taking the gap as direct, at room temperature, from a Tauc plot of absorption, on a single crystal)."], "structure": {"cell": {"a": 5.945, "b": 10.297, "c": 6.757, "beta": 106.93}, "sites": [["Zn", "4g", 0, 0.1674, 0], ["P", "4i", 0.4434, 0, 0.8303], ["S", "4i", 0.2505, 0, 0.2462], ["S", "8j", 0.2474, 0.3345, 0.2474]], "relaxed_in": "r²SCAN+rVV10", "starting_structure": "a calculated one from the Materials Project"}, "ground_state": {"method": "r²SCAN+rVV10", "program": "dft", "energy_above_hull_meV_per_atom": 0, "magnetic_order": "none"}, "notes_on_the_results": {"notes": ["Without the coupling, neither edge is a threefold level that lies clear of the other bands, so no split-off energy is given."]}, "run_times": {"this_property": ["r²SCAN single point, 2 runs (10 atoms): 3 s (48 k-points) and 8 s (192 k-points) on 4 vCPUs (AMD EPYC).", "r²SCAN single point with band energies (10 atoms, 48 k-points, bands at 119 k-points): 4 s on 16 vCPUs (AMD EPYC).", "r²SCAN single point with band energies, 2 runs (10 atoms, 48 k-points): 6 s (bands at 58 k-points) and 6 s (bands at 54 k-points) on 4 vCPUs (AMD EPYC).", "r²SCAN+SOC single point with band energies (10 atoms, 48 k-points, with a search for the band edges): 96 s on 16 vCPUs (AMD EPYC).", "Together these used 28 vCPU-minutes."]}}